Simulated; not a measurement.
{"formula": "LaSiBO5", "space_group": "P3_1", "property": "quasiparticle band gap", "method": {"name": "G₀W₀ from r²SCAN with the DFT code's correction for the incomplete basis and the self-energy's off-diagonal terms, without phonons or spin–orbit coupling, but for the values that name the coupling", "program": "The DFT code, with the basis correction and the off-diagonal terms from", "known_error": "In our tests on 3 compounds of La or Th, G₀W₀ from r²SCAN with the basis correction and the off-diagonal terms missed 3 measured band gaps by 0.4 eV on average (by 7% in the median) and by 0.6 at worst, and was always too wide. Spin–orbit coupling was included in those tests."}, "notes": ["For the gap with spin–orbit coupling, each band edge is moved as the coupling moves it in r²SCAN.", "G₀W₀'s conduction bottom may be another state than r²SCAN's. So any part of the coupling's effect that comes from lowering that bottom, and not from raising the valence top, may not apply.", "Excitons absorb light below this gap: by some tens of meV in a covalent semiconductor, by up to several tenths of an eV in an oxide, and by 1 to 4 eV where molecular ions or separate groups, such as NO₂⁻ or VO₄³⁻, hold them.", "Coordinates of k are in the reciprocal axes of the conventional cell."], "caution": "Some of these results are doubtful; see the notes after them.", "structure": {"cell": {"a": 6.89, "c": 6.738}, "sites": [["La", "3a", -0.0008, 0.4093, 0], ["Si", "3a", -0.002, 0.4135, 0.5016], ["B", "3a", 0.1011, 0.1133, 0.3123], ["O", "3a", -0.0513, 0.9476, 0.4518], ["O", "3a", 0.1348, 0.6068, 0.6611], ["O", "3a", 0.1532, 0.3465, 0.361], ["O", "3a", 0.3324, 0.1414, 0.3137], ["O", "3a", 0.5458, 0.3987, 0.6716]], "relaxed_in": "r²SCAN", "starting_structure": "a measured one from the Crystallography Open Database"}, "values": {"band_gap_eV": 8.34, "gap_type": "direct, or nearly so", "valence_top_at": "Γ", "conduction_bottom_at": "Γ", "least_direct_gap_eV": 8.34, "numerical_error_eV": 0.26, "quasiparticle_weight_at_valence_top": 0.81, "quasiparticle_weight_at_conduction_bottom": 0.85, "gap_between_the_same_states_in_r²SCAN_eV": 6.3, "gap_between_the_same_states_with_bare_exchange_eV": 16.9, "band_gap_with_spin_orbit_eV": 8.28, "least_direct_gap_with_spin_orbit_eV": 8.28}, "ground_state": {"method": "r²SCAN", "program": "dft", "energy_above_hull_meV_per_atom": 0, "band_gap_eV": 5.19, "magnetic_order": "none"}, "notes_on_the_results": {"notes": ["Other k-points, in another valley or along a flat band, lie so near an edge in energy that whether the gap is direct is too close to tell. Taken at face value, the valence band is about as high at M as at Γ.", "In r²SCAN the conduction-band bottom lies elsewhere, at a point near k = (0, 0, 0.3). G₀W₀ puts the band there 0.33 eV above its own bottom.", "G₀W₀ changes the order of the bands at the bottom's k-point: another state there starts 1.08 eV lower in r²SCAN, but G₀W₀ lifts it further.", "On 24 k-points, with the screening and the empty bands cut off at 100 eV, G₀W₀'s gap is an unconverged 8.25 eV between the two states that form the edges with the basis correction, but before the bands mix. Extrapolating the mesh, from 9 and 24 points, changes that by 0.00 eV. The DFT code's own correction for the incomplete basis, taken from two further runs on that finer mesh, one without it and one with it and with the program's own choice of bands and screening cutoff, changes it by +0.49 eV. The self-energy's off-diagonal terms, which let the bands mix, are from one more run on that mesh, with more bands, and change the gap by −0.40 eV. The numerical error is about ±0.26 eV, mostly from the basis. The basis's share of that error isn't measured for this crystal, but is taken as 40% of the correction, and at least 0.25 eV. That of the mixing is taken as 1% of the gap.", "Leaving out phonons usually makes so wide a gap wider than the real one, but G₀W₀ itself can fall short here, and the two errors then partly cancel: against measured gaps with the phonons' narrowing removed, G₀W₀ from r²SCAN (with an extrapolated basis) was 0.3 eV too narrow in MgO and 0.9 in LiF.", "r²SCAN can mix the empty f levels of La with the d levels, which the off-diagonal terms can undo.", "The weights Z, the gaps between the same states and any remark on the bands' order are for the states before they mix.", "The compact f levels of La converge very slowly with the basis in GW, so where they form a band edge, the gap rests on the DFT code's correction for that basis, and may be off by a few tenths of an eV.", "The quasiparticle equation is linearised, but for the off-diagonal terms' effect, which is the difference between its roots with and without them. The weights Z are from the runs without the basis correction.", "The DFT code gives the quasiparticle levels and their correction for the basis, and our own scripts extrapolate them in k-points and interpolate them onto a denser mesh of k-points.", "The remaining notes are on the crystal's structure and ground state.", "The crystal's relaxation moved far from the starting structure."]}, "run_times": {"this_property": ["G₀W₀@r²SCAN quasiparticle energies with their ground state (24 atoms, 9 k-points, 701 bands, 100 eV screening cutoff): 67 s on 4 vCPUs (AMD EPYC).", "G₀W₀@r²SCAN quasiparticle energies with their ground state (24 atoms, 24 k-points, 701 bands, 100 eV screening cutoff): 76 s on 16 vCPUs (AMD EPYC).", "r²SCAN single point with band energies (24 atoms, 4×4×4 k-mesh, bands at 6 k-points): 5 s on 16 vCPUs (AMD EPYC).", "G₀W₀@r²SCAN quasiparticle energies without the basis correction, with their ground state (24 atoms, 24 k-points, 701 bands, 100 eV screening cutoff): 2.9 min on 4 vCPUs (Intel Xeon).", "G₀W₀@r²SCAN quasiparticle energies with the basis correction, with their ground state (24 atoms, 24 k-points, 502 bands, 100 eV screening cutoff): 2.8 min on 4 vCPUs (Intel Xeon).", "G₀W₀@r²SCAN quasiparticle energies with the basis correction and off-diagonal terms, with their ground state (24 atoms, 24 k-points, 632 bands, 100 eV screening cutoff): 18 min on 4 vCPUs (Intel Xeon).", "r²SCAN+SOC single point with band energies (24 atoms, 4×4×4 k-mesh, with a search for the band edges over many further k-points): 14 s on 16 vCPUs (AMD EPYC).", "r²SCAN single point with band energies (24 atoms, 4×4×4 k-mesh, bands at 1 k-point): 20 s on 4 vCPUs (Intel Xeon).", "Together these used 2.1 vCPU-hours."]}}